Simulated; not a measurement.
{"formula": "KNa2Zn2F7", "space_group": "I4/mmm", "property": "refractive index and optical absorption", "method": {"name": "r²SCAN by independent particles, moved to HSE06's gap, without excitons, local fields, phonons or spin–orbit coupling", "program": "dft", "known_error": "In our tests on 54 crystals with direct gaps over 1.2 eV, it missed the refractive index measured below the gap by 3% on average, while Abbe numbers were about a quarter too high, and absorption near the edge was often only half the measured."}, "notes": ["The onsets rest on HSE06's gap, which is too narrow in such halides, and leave out excitons, which lower a real edge and so take back part of that error. In our tests on five, that gap lay from 1.5 eV under the measured edge of absorption to 0.3 above it.", "The remaining notes are on the crystal's structure and ground state.", "The gap of a halide in r²SCAN is typically 25 to 35% too narrow, by our tests."], "structure": {"cell": {"a": 4.015, "c": 19.618}, "sites": [["K", "2a", 0, 0, 0], ["Na", "4e", 0, 0, 0.1852], ["Zn", "4e", 0, 0, 0.3953], ["F", "2b", 0, 0, 0.5], ["F", "4e", 0, 0, 0.2956], ["F", "8g", 0, 0.5, 0.1036]], "relaxed_in": "r²SCAN", "starting_structure": "a calculated one, made by putting other elements into a structure from the Materials Project or the Crystallography Open Database and relaxing it with the learned potential PET-OMat"}, "values": {"refractive_index_at_long_wavelengths": 1.42, "electronic_permittivity": 2.03, "refractive_index_at_589_nm": 1.43, "birefringence_at_long_wavelengths": 0.005, "birefringence_at_589_nm": 0.005, "abbe_number": 88, "onset_of_direct_absorption_at_1_per_μm_eV": 7.49, "onset_above_band_gap_eV": 1.05, "onset_of_direct_absorption_at_10_per_μm_eV": 8.34, "direct_absorption_at_589_nm_per_μm": 0, "efficiency_of_an_ideal_solar_cell_0.5_μm_thick_by_direct_absorption_percent": 0.0}, "ground_state": {"method": "r²SCAN", "program": "dft", "energy_above_hull_meV_per_atom": 45, "magnetic_order": "none"}, "notes_on_the_results": {"notes": ["Every transition is moved up by 1.47 eV, which makes the least direct gap 7.42 eV, as in HSE06. The band gap in HSE06 is 6.44 eV, and without phonons nothing is absorbed between the two.", "The transition across r²SCAN's least direct gap, at Γ, is allowed: its Kane energy 2|p|²/m is 1.09 eV, as a mean over polarisations (1.6 across c and 0.00 along c). That is summed over the 2 transitions within about 0.03 eV of the lowest.", "Some polarisation reaches 1 per μm at 7.47 eV, and at 7.86 eV all of them do, a spread of 0.40 eV. By axis, it is first reached at 7.47 eV across c and 7.86 eV along c.", "Up to 14 eV, the mean ε₂, smoothed by 0.1 eV, has peaks of 1.1 at 11.0 eV and 1.3 at 13.6 eV."]}, "run_times": {"this_property": ["HSE06 single point with band energies (12 atoms, 49 k-points, bands at 4 k-points): 8 s on 16 vCPUs (AMD EPYC).", "r²SCAN single point with independent-particle optics (12 atoms, 100 k-points, 50-point k-mesh for the optics, 88 bands, k·p interpolation between the k-points): 40 s on 4 vCPUs (Intel Xeon).", "r²SCAN single point with independent-particle optics (12 atoms, 100 k-points, 1 k-point for the optics, 25 empty bands): 12 s on 4 vCPUs (Intel Xeon).", "Together these used 5.6 vCPU-minutes."]}}